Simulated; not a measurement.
{"series": "Core levels after adsorption of compounds of Ru on bare Pd(111)", "what_changes": "the ligands", "about": "These values are gathered from the members' own records, and the series may have further members that aren't given here. A pair of members is compared in the methods that have both. The methods disagree on it if two put it in opposite orders, each by more than any stated margin, and it's otherwise too close to tell if one is within that margin. Signs are counted likewise. A percentage is null where the mean size is within the margin. Agreement between methods doesn't show that they're right.", "quantities": [{"quantity": "Ru 3d5/2 binding energy from the Fermi level, in eV", "methods_and_checks": ["Plane-wave PAW DFT in VASP 6.6.1, as the difference of total energies with and without a core hole, corrected on a surface for the hole's periodic images. Each functional takes the same structure, which r²SCAN+rVV10 in our DFT code relaxed, mostly from a learned potential's proposal. Each element's binding energies are tied to one measured line, so the functionals' agreement on their size shows little, and it's their changes between members that test them. The runs have a frozen core, and on our test molecules r²SCAN's 2p shifts of Al, Si, P and S were on average 6 to 7% larger than all-electron PySCF's, by up to 0.6 eV, and some metals' were off by as large a share or more. A small shift whose initial- and final-state parts nearly cancel can be off by a larger one. A member with unlike atoms of an element gives the sort that its note names. Unless the quantity names an element, that atom can be of another element from one member to the next, as the one that binds comes first. Outside metals each face has its own zero, its vacuum level, so a change of binding energy between faces includes that of their potentials, and spectra wouldn't show it as it stands. Members can differ in their site and coverage, and their own records have the known errors."], "members": [{"member": "RuO4", "note": "3d5/2 of Ru in RuO4, bonded to 4 O; its sort is unchecked against measurements", "r²SCAN": 283.0, "RPBE": 282.8, "PBEsol": 282.76}, {"member": "Ru(EtCp)2", "note": "3d5/2 of Ru in Ru(EtCp)2, bonded to 7 C, and to 3 Pd of the surface; its own record has a doubt; its sort is unchecked against measurements", "r²SCAN": 279.8, "RPBE": 279.79, "PBEsol": 279.77}], "agreement": {"margin": 0.1, "all methods": {"on_each_member's_sign": {"agree": 2, "disagree": 0}, "on_each_pair's_order": {"agree": 1, "disagree": 0}}, "RPBE against r²SCAN": {"on_each_member's_sign": {"agree": 2, "disagree": 0}, "on_each_pair's_order": {"agree": 1, "disagree": 0}, "mean_difference": -0.105, "mean_absolute_difference_as_percent_of_the_mean_size": 0.0, "mean_absolute_difference_in_changes_between_members_as_percent_of_their_mean_size": 5.9}, "PBEsol against r²SCAN": {"on_each_member's_sign": {"agree": 2, "disagree": 0}, "on_each_pair's_order": {"agree": 1, "disagree": 0}, "mean_difference": -0.135, "mean_absolute_difference_as_percent_of_the_mean_size": 0.0, "mean_absolute_difference_in_changes_between_members_as_percent_of_their_mean_size": 6.6}}}, {"quantity": "shift of the named atom's line from the free molecule's, in eV", "methods_and_checks": ["Plane-wave PAW DFT in VASP 6.6.1, as the difference of total energies with and without a core hole, corrected on a surface for the hole's periodic images. Each functional takes the same structure, which r²SCAN+rVV10 in our DFT code relaxed, mostly from a learned potential's proposal. Each element's binding energies are tied to one measured line, so the functionals' agreement on their size shows little, and it's their changes between members that test them. The runs have a frozen core, and on our test molecules r²SCAN's 2p shifts of Al, Si, P and S were on average 6 to 7% larger than all-electron PySCF's, by up to 0.6 eV, and some metals' were off by as large a share or more. A small shift whose initial- and final-state parts nearly cancel can be off by a larger one. A member with unlike atoms of an element gives the sort that its note names. Unless the quantity names an element, that atom can be of another element from one member to the next, as the one that binds comes first. Outside metals each face has its own zero, its vacuum level, so a change of binding energy between faces includes that of their potentials, and spectra wouldn't show it as it stands. Members can differ in their site and coverage, and their own records have the known errors."], "members": [{"member": "RuO4", "note": "3d5/2 of Ru in RuO4, bonded to 4 O; counted from free RuO4's Ru bonded to 4 O; its sort is unchecked against measurements", "r²SCAN": -7.37, "RPBE": -7.0, "PBEsol": -6.68}, {"member": "Ru(EtCp)2", "note": "3d5/2 of Ru in Ru(EtCp)2, bonded to 7 C, and to 3 Pd of the surface; counted from free Ru(EtCp)2's Ru bonded to 10 C; its own record has a doubt; its sort is unchecked against measurements", "r²SCAN": -0.4, "RPBE": -0.5, "PBEsol": -0.26}], "agreement": {"margin": 0.1, "all methods": {"on_each_member's_sign": {"agree": 2, "disagree": 0}, "on_each_pair's_order": {"agree": 1, "disagree": 0}}, "RPBE against r²SCAN": {"on_each_member's_sign": {"agree": 2, "disagree": 0}, "on_each_pair's_order": {"agree": 1, "disagree": 0}, "mean_difference": 0.135, "mean_absolute_difference_as_percent_of_the_mean_size": 6.0, "mean_absolute_difference_in_changes_between_members_as_percent_of_their_mean_size": 6.7}, "PBEsol against r²SCAN": {"on_each_member's_sign": {"agree": 2, "disagree": 0}, "on_each_pair's_order": {"agree": 1, "disagree": 0}, "mean_difference": 0.415, "mean_absolute_difference_as_percent_of_the_mean_size": 10.7, "mean_absolute_difference_in_changes_between_members_as_percent_of_their_mean_size": 7.9}}}, {"quantity": "shift from the substrate's own line, of a surface atom that the species has changed, in eV", "methods_and_checks": ["Plane-wave PAW DFT in VASP 6.6.1, as the difference of total energies with and without a core hole, corrected on a surface for the hole's periodic images. Each functional takes the same structure, which r²SCAN+rVV10 in our DFT code relaxed, mostly from a learned potential's proposal. Each element's binding energies are tied to one measured line, so the functionals' agreement on their size shows little, and it's their changes between members that test them. The runs have a frozen core, and on our test molecules r²SCAN's 2p shifts of Al, Si, P and S were on average 6 to 7% larger than all-electron PySCF's, by up to 0.6 eV, and some metals' were off by as large a share or more. A small shift whose initial- and final-state parts nearly cancel can be off by a larger one. A member with unlike atoms of an element gives the sort that its note names. Unless the quantity names an element, that atom can be of another element from one member to the next, as the one that binds comes first. Outside metals each face has its own zero, its vacuum level, so a change of binding energy between faces includes that of their potentials, and spectra wouldn't show it as it stands. Members can differ in their site and coverage, and their own records have the known errors."], "members": [{"member": "RuO4", "note": "3d5/2 of surface Pd bonded to 9 Pd, and to O of the species; its sort is unchecked against measurements", "r²SCAN": 0.31, "RPBE": 0.26, "PBEsol": 0.25}, {"member": "Ru(EtCp)2", "note": "3d5/2 of surface Pd bonded to 9 Pd, and to C of the species; the mean of 1 at 0.23 and 1 at 0.72 in r²SCAN; its own record has a doubt; its sort is unchecked against measurements", "r²SCAN": 0.48, "RPBE": 0.41, "PBEsol": 0.38}], "agreement": {"margin": 0.1, "all methods": {"on_each_member's_sign": {"agree": 2, "disagree": 0}, "on_each_pair's_order": {"agree": 1, "disagree": 0}}, "RPBE against r²SCAN": {"on_each_member's_sign": {"agree": 2, "disagree": 0}, "on_each_pair's_order": {"agree": 1, "disagree": 0}, "mean_difference": -0.06, "mean_absolute_difference_as_percent_of_the_mean_size": 15.2, "mean_absolute_difference_in_changes_between_members_as_percent_of_their_mean_size": 11.8}, "PBEsol against r²SCAN": {"on_each_member's_sign": {"agree": 2, "disagree": 0}, "on_each_pair's_order": {"agree": 1, "disagree": 0}, "mean_difference": -0.08, "mean_absolute_difference_as_percent_of_the_mean_size": 20.3, "mean_absolute_difference_in_changes_between_members_as_percent_of_their_mean_size": 23.5}}}]}